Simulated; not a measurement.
{"formula": "K4LaNp3S8", "space_group": "R-3m", "property": "electric field gradients and quadrupole couplings", "method": {"name": "r²SCAN+rVV10", "program": "dft", "known_error": "In our tests on 74 crystals, none a known magnet or with a U, 83 quadrupole couplings lay typically 10% from the measured ones, but small ones can be far off, and in four salts with nearly degenerate d orbitals Fe's Mössbauer splittings were mostly 1.6 to 3 times too large."}, "notes": ["The gradients are for atoms at rest. Vzz is the tensor's principal value of largest size. A coupling is the size of eQVzz/h, for the isotope's tabulated quadrupole moment Q (Stone, IAEA, INDC(NDS)-0833, 2021). A site's number counts its element's sites in the structure's order.", "Spin–orbit coupling is left out, which can move the gradients at and beside Np. In our tests it moved some heavy elements' by next to nothing, and Bi's in Bi₂Se₃ by over half.", "The gradients are those of the magnetic state, whose order, uneven filling of the orbitals or slight distortion can give a site a gradient or an asymmetry that the structure's symmetry forbids. Where it makes a site's atoms differ, the largest is given. An NQR line leaves out the hyperfine field of that order, which would split it.", "The remaining notes are on the crystal's structure and ground state.", "A partly filled 5f shell has several states in r²SCAN, and a calculation can end in one that is up to 0.1 eV per atom above the lowest, with another gap and another ranking of the magnetic orders.", "The ground state's moments on neptunium are the spins alone, without the orbital moments that spin–orbit coupling brings. The real moments on neptunium, and their order, may be quite different, or they may vanish.", "r²SCAN puts the filled 5f levels of neptunium too high and the empty ones too low, so the real gap may be much wider than r²SCAN's.", "The ground state's two gaps alone don't show whether spin–orbit coupling has inverted the bands.", "With spin–orbit coupling a gap in r²SCAN+rVV10 is usually too narrow, unless the bands are inverted, so it needn't be nearer the real one than the gap without.", "r²SCAN+rVV10 can choose the wrong magnetic order, or give one to a crystal that really has none."], "caution": "The crystal's structure or ground state is in some doubt; see the notes after the results.", "values": {"sites": {"K1": {"Vzz_1e21_V_per_m2": -1.45, "asymmetry": 0.0, "isotope": "39K", "quadrupole_coupling_size_MHz": 2.11, "highest_NQR_line_MHz": 1.05}, "K2": {"Vzz_1e21_V_per_m2": -1.33, "asymmetry": 0.16, "isotope": "39K", "quadrupole_coupling_size_MHz": 1.94, "highest_NQR_line_MHz": 0.975}, "La": {"Vzz_1e21_V_per_m2": 5.9, "asymmetry": 0.0, "Vzz_axis": "along c", "isotope": "139La", "quadrupole_coupling_size_MHz": 29.4, "highest_NQR_line_MHz": 6.3}, "Np": {"Vzz_1e21_V_per_m2": null}, "S1": {"Vzz_1e21_V_per_m2": 0.39, "asymmetry": 0.0, "isotope": "33S", "quadrupole_coupling_size_MHz": 0.647, "highest_NQR_line_MHz": 0.323}, "S2": {"Vzz_1e21_V_per_m2": -0.91, "asymmetry": 0.55, "isotope": "33S", "quadrupole_coupling_size_MHz": 1.53, "highest_NQR_line_MHz": 0.804}}}, "structure": {"cell": {"a": 8.361, "c": 21.747}, "sites": [["K", "3a", 0, 0, 0], ["K", "9e", 0.5, 0, 0], ["La", "3b", 0, 0, 0.5], ["Np", "9d", 0.5, 0, 0.5], ["S", "6c", 0, 0, 0.2353], ["S", "18h", 0.164, 0.836, 0.0967]], "relaxed_in": "r²SCAN+rVV10", "starting_structure": "a calculated one from the Alexandria database"}, "ground_state": {"method": "r²SCAN+rVV10", "program": "dft", "energy_above_hull_meV_per_atom": 0, "magnetic_order": "ferromagnetic", "kind_of_order_is_decided_in_this_method": false}, "notes_on_the_results": {"notes": ["In 10²¹ V/m², Vzz comes out as +15.7 (asymmetry 0.07) at Np. That isn't given as a value, since the f shell may be partly filled, and this calculation can't be relied on for which of its orbitals are filled.", "The remaining notes are on the crystal's structure and ground state.", "The magnetic order is undecided, since the lowest states are too close to rank with confidence.", "The gap depends on the order: in r²SCAN+rVV10 and on the same k-points, another state, with opposed spins and no net moment, has a gap that is 0.15 eV wider."]}, "run_times": {"this_property": ["r²SCAN+rVV10 single point with electric field gradients (16 atoms, 98 k-points, spin-polarised): 96 s on 16 vCPUs (Intel Xeon)."]}}